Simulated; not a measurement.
{"series": "On bare amorphous Al₂O₃, one Al atom takes 3 of an anionic ligand", "what_changes": "the ligand", "about": "These values are gathered from the members' own records, and the series may have further members that aren't given here. A pair of members is compared in the methods that have both. The methods disagree on it if two put it in opposite orders, each by more than any stated margin, and it's otherwise too close to tell if one is within that margin. Signs are counted likewise. A percentage is null where the mean size is within the margin. Agreement between methods doesn't show that they're right.", "quantities": [{"quantity": "the energy to take up the last ligand from its acid, in eV", "methods_and_checks": ["A model of a step in thermal atomic layer etching. Materials and reagents are varied systematically, so this pair needn't be a known or workable etch. Each value is the energy of its equation's right side less the left, so a large positive one is a very unfavourable step. What isn't in square brackets is a gas. Each gas is the one written molecule, though some would condense or form dimers, as those of Al and Ga do strongly. Plane-wave PAW DFT, with no zero-point terms. Learned potentials proposed the structures, r²SCAN+rVV10 converged them, and any other method is a single point on those. RPBE has no dispersion term, so can put a state that dispersion binds, as it does a large adsorbed molecule, far too high. This sort missed our check against whether acetylacetone etches oxide powders continuously, a little or not at all, which tests only an order. Over 9 cases, the energy of an atom's whole removal from one flat face in r²SCAN+rVV10 put 7 of 20 like pairs (35%) in the measured order, where the mark was 75% and chance gives 50%. So these energies alone don't tell which oxides an acid etches. No other acid was tested. Split afterwards, 4 of 6 pairs of one valence were right, but only 3 of the other 14. The likely reason is that these energies lack the entropy of the gas that is used up, and so favour a metal that takes more ligands. With two or more ligands on the atom, one search alone can miss a far lower form. "], "members": [{"member": "CF₃COO", "note": "[Al with 2 CF₃COO, 2 H] + CF₃COOH → [Al with 3 CF₃COO, 3 H]. With 2 CF₃COO, 1 proton lies under the surface, and no way there was calculated. So that state's energy isn't that of binding on top. With 2 CF₃COO, 1 of the surface's own O has changed site. That state's energy includes this, on which the methods can differ much. With 3 CF₃COO, 1 proton lies under the surface, and no way there was calculated. So that state's energy isn't that of binding on top. With 3 CF₃COO, 1 of the surface's own O has changed site. That state's energy includes this, on which the methods can differ much. Its own record lists a doubt.", "r²SCAN+rVV10": -1.92, "HSE06-D3(BJ)": -1.73, "rev-vdW-DF2": -1.51, "RPBE": -0.38, "ωB97M-V": -1.87}, {"member": "CH₃COO", "note": "[Al with 2 CH₃COO, 2 H] + CH₃COOH → [Al with 3 CH₃COO, 3 H]. With 2 CH₃COO, 1 proton lies under the surface, and no way there was calculated. So that state's energy isn't that of binding on top. With 2 CH₃COO, 1 of the surface's own O has changed site. That state's energy includes this, on which the methods can differ much. With 3 CH₃COO, 1 proton lies under the surface, and no way there was calculated. So that state's energy isn't that of binding on top. With 3 CH₃COO, 1 of the surface's own O has changed site. That state's energy includes this, on which the methods can differ much. Its own record lists a doubt.", "r²SCAN+rVV10": -1.6, "HSE06-D3(BJ)": -1.49, "rev-vdW-DF2": -1.27, "RPBE": -0.4, "ωB97M-V": -1.57}, {"member": "HCOO", "note": "[Al with 2 HCOO, 2 H] + HCOOH → [Al with 3 HCOO, 3 H]. With 2 HCOO, 1 proton lies under the surface, and no way there was calculated. So that state's energy isn't that of binding on top. With 2 HCOO, 1 of the surface's own O has changed site. That state's energy includes this, on which the methods can differ much. With 3 HCOO, 1 proton lies under the surface, and no way there was calculated. So that state's energy isn't that of binding on top. With 3 HCOO, 1 of the surface's own O has changed site. That state's energy includes this, on which the methods can differ much. Its own record lists a doubt.", "r²SCAN+rVV10": -1.63, "HSE06-D3(BJ)": -1.5, "rev-vdW-DF2": -1.28, "RPBE": -0.47, "ωB97M-V": -1.57}, {"member": "Me₂amd", "note": "[Al with 2 Me₂amd, 2 H] + H(Me₂amd) → [Al with 3 Me₂amd, 3 H]. With 2 Me₂amd, 1 proton lies under the surface, and no way there was calculated. So that state's energy isn't that of binding on top. With 2 Me₂amd, 1 of the surface's own O has changed site. That state's energy includes this, on which the methods can differ much. With 3 Me₂amd, the Al atom has moved 3.2 Å from its site, and is already partly removed. Me₂amd is N,N'-dimethylacetamidinate. By a learned potential, the surface with 3 Me₂amd on its Al atom and 3 H on its O atoms is metastable by about 0.5 eV. Its own record lists a doubt.", "r²SCAN+rVV10": -0.48, "HSE06-D3(BJ)": -0.46, "RPBE": 0.4, "ωB97M-V": -0.46}, {"member": "OCH₃", "note": "[Al with 2 OCH₃, 2 H] + CH₃OH → [Al with 3 OCH₃, 3 H]. With 2 OCH₃, 1 of the surface's own O has changed site. That state's energy includes this, on which the methods can differ much. With 3 OCH₃, the Al atom has moved 2.3 Å from its site. Its own record lists a doubt.", "r²SCAN+rVV10": -0.93, "HSE06-D3(BJ)": -0.86, "rev-vdW-DF2": -0.93, "RPBE": -0.72, "ωB97M-V": -0.84}, {"member": "acac", "note": "[Al with 2 acac, 2 H] + Hacac → [Al with 3 acac, 3 H]. With 3 acac, 1 of the surface's own O has changed site. That state's energy includes this, on which the methods can differ much. With 3 acac, the Al atom has moved 3.6 Å from its site, and is already partly removed. acac is acetylacetonate. By a learned potential, the surface with 2 acac on its Al atom and 2 H on its O atoms is metastable by about 0.5 eV. Its own record lists a doubt.", "r²SCAN+rVV10": -1.17, "HSE06-D3(BJ)": -1.12, "rev-vdW-DF2": -1.07, "RPBE": 0.4, "ωB97M-V": -1.4}, {"member": "acnac", "note": "[Al with 2 acnac, 2 H] + Hacnac → [Al with 3 acnac, 3 H]. With 3 acnac, the Al atom has moved 2.2 Å from its site. acnac is 4-iminopent-2-en-2-olate. By a learned potential, the surface with 2 acnac on its Al atom and 2 H on its O atoms is metastable by about 0.6 eV. Its own record lists a doubt.", "r²SCAN+rVV10": -1.28, "HSE06-D3(BJ)": -1.14, "rev-vdW-DF2": -1.22, "ωB97M-V": -1.4}, {"member": "hfac", "note": "[Al with 2 hfac, 2 H] + Hhfac → [Al with 3 hfac, 3 H]. With 3 hfac, the Al atom has moved 3.5 Å from its site, and is already partly removed. hfac is hexafluoroacetylacetonate. By a learned potential, the surface with 3 hfac on its Al atom and 3 H on its O atoms is metastable by about 0.5 eV. Its own record lists a doubt.", "r²SCAN+rVV10": -1.08, "HSE06-D3(BJ)": -0.71, "rev-vdW-DF2": -0.89, "RPBE": 0.26, "ωB97M-V": -1.07}]}, {"quantity": "the energy for the atom to leave with its ligands, in eV", "methods_and_checks": ["A model of a step in thermal atomic layer etching. Materials and reagents are varied systematically, so this pair needn't be a known or workable etch. Each value is the energy of its equation's right side less the left, so a large positive one is a very unfavourable step. What isn't in square brackets is a gas. Each gas is the one written molecule, though some would condense or form dimers, as those of Al and Ga do strongly. Plane-wave PAW DFT, with no zero-point terms. Learned potentials proposed the structures, r²SCAN+rVV10 converged them, and any other method is a single point on those. RPBE has no dispersion term, so can put a state that dispersion binds, as it does a large adsorbed molecule, far too high. This sort missed our check against whether acetylacetone etches oxide powders continuously, a little or not at all, which tests only an order. Over 9 cases, the energy of an atom's whole removal from one flat face in r²SCAN+rVV10 put 7 of 20 like pairs (35%) in the measured order, where the mark was 75% and chance gives 50%. So these energies alone don't tell which oxides an acid etches. No other acid was tested. Split afterwards, 4 of 6 pairs of one valence were right, but only 3 of the other 14. The likely reason is that these energies lack the entropy of the gas that is used up, and so favour a metal that takes more ligands. With two or more ligands on the atom, one search alone can miss a far lower form. "], "members": [{"member": "CF₃COO", "note": "[Al with 3 CF₃COO, 3 H] → [vacancy, 3 H] + Al(CF₃COO)₃. With 3 CF₃COO, 1 proton lies under the surface, and no way there was calculated. So that state's energy isn't that of binding on top. With 3 CF₃COO, 1 of the surface's own O has changed site. That state's energy includes this, on which the methods can differ much. Around the vacancy, 1 of the surface's own O has changed site. That state's energy includes this, on which the methods can differ much. Its own record lists a doubt.", "r²SCAN+rVV10": 5.12, "HSE06-D3(BJ)": 4.91, "rev-vdW-DF2": 4.52, "RPBE": 2.35, "ωB97M-V": 5.21}, {"member": "CH₃COO", "note": "[Al with 3 CH₃COO, 3 H] → [vacancy, 3 H] + Al(CH₃COO)₃. With 3 CH₃COO, 1 proton lies under the surface, and no way there was calculated. So that state's energy isn't that of binding on top. With 3 CH₃COO, 1 of the surface's own O has changed site. That state's energy includes this, on which the methods can differ much. Around the vacancy, 1 of the surface's own O has changed site. That state's energy includes this, on which the methods can differ much. Its own record lists a doubt.", "r²SCAN+rVV10": 4.52, "HSE06-D3(BJ)": 4.48, "rev-vdW-DF2": 4.06, "RPBE": 2.29, "ωB97M-V": 4.63}, {"member": "HCOO", "note": "[Al with 3 HCOO, 3 H] → [vacancy, 3 H] + Al(HCOO)₃. With 3 HCOO, 1 proton lies under the surface, and no way there was calculated. So that state's energy isn't that of binding on top. With 3 HCOO, 1 of the surface's own O has changed site. That state's energy includes this, on which the methods can differ much. Around the vacancy, 1 of the surface's own O has changed site. That state's energy includes this, on which the methods can differ much. Its own record lists a doubt.", "r²SCAN+rVV10": 4.59, "HSE06-D3(BJ)": 4.5, "rev-vdW-DF2": 4.13, "RPBE": 2.59, "ωB97M-V": 4.66}, {"member": "Me₂amd", "note": "[Al with 3 Me₂amd, 3 H] → [vacancy, 3 H] + Al(Me₂amd)₃. With 3 Me₂amd, the Al atom has moved 3.2 Å from its site, and is already partly removed. Around the vacancy, 1 of the surface's own O has changed site. That state's energy includes this, on which the methods can differ much. By a learned potential, the surface with 3 Me₂amd on its Al atom and 3 H on its O atoms is metastable by about 0.5 eV. Its own record lists a doubt.", "r²SCAN+rVV10": 3.3, "HSE06-D3(BJ)": 3.28, "rev-vdW-DF2": 3.01, "RPBE": 0.34, "ωB97M-V": 3.55}, {"member": "OCH₃", "note": "[Al with 3 OCH₃, 3 H] → [vacancy, 3 H] + Al(OCH₃)₃. With 3 OCH₃, the Al atom has moved 2.3 Å from its site. Around the vacancy, 1 of the surface's own O has changed site. That state's energy includes this, on which the methods can differ much. Its own record lists a doubt.", "r²SCAN+rVV10": 4.32, "HSE06-D3(BJ)": 4.27, "rev-vdW-DF2": 4.0, "RPBE": 2.64, "ωB97M-V": 4.31}, {"member": "acac", "note": "[Al with 3 acac, 3 H] → [vacancy, 3 H] + Al(acac)₃. With 3 acac, 1 of the surface's own O has changed site. That state's energy includes this, on which the methods can differ much. With 3 acac, the Al atom has moved 3.6 Å from its site, and is already partly removed. Around the vacancy, 1 of the surface's own O has changed site. That state's energy includes this, on which the methods can differ much. Its own record lists a doubt.", "r²SCAN+rVV10": 2.48, "HSE06-D3(BJ)": 2.65, "rev-vdW-DF2": 2.19, "RPBE": -0.53, "ωB97M-V": 2.82}, {"member": "acnac", "note": "[Al with 3 acnac, 3 H] → [vacancy, 3 H] + Al(acnac)₃. With 3 acnac, the Al atom has moved 2.2 Å from its site. Around the vacancy, 1 of the surface's own O has changed site. That state's energy includes this, on which the methods can differ much. Its own record lists a doubt.", "r²SCAN+rVV10": 3.0, "HSE06-D3(BJ)": 3.08, "rev-vdW-DF2": 2.7, "RPBE": -0.31, "ωB97M-V": 3.27}, {"member": "hfac", "note": "[Al with 3 hfac, 3 H] → [vacancy, 3 H] + Al(hfac)₃. With 3 hfac, the Al atom has moved 3.5 Å from its site, and is already partly removed. Around the vacancy, 1 of the surface's own O has changed site. That state's energy includes this, on which the methods can differ much. By a learned potential, the surface with 3 hfac on its Al atom and 3 H on its O atoms is metastable by about 0.5 eV. Its own record lists a doubt.", "r²SCAN+rVV10": 2.28, "HSE06-D3(BJ)": 1.94, "rev-vdW-DF2": 1.8, "RPBE": -0.78, "ωB97M-V": 2.35}], "agreement": {"margin": 0.03, "all methods but RPBE": {"on_each_member's_sign": {"agree": 8, "disagree": 0}, "on_each_pair's_order": {"agree": 27, "disagree": 0, "too_close_to_tell": 1}}, "all methods": {"on_each_member's_sign": {"agree": 5, "disagree": 3}, "on_each_pair's_order": {"agree": 23, "disagree": 4, "too_close_to_tell": 1}}, "HSE06-D3(BJ) against r²SCAN+rVV10": {"on_each_member's_sign": {"agree": 8, "disagree": 0}, "on_each_pair's_order": {"agree": 27, "disagree": 0, "too_close_to_tell": 1}, "mean_difference": -0.0625, "mean_absolute_difference_as_percent_of_the_mean_size": 3.4, "mean_absolute_difference_in_changes_between_members_as_percent_of_their_mean_size": 14.6}, "rev-vdW-DF2 against r²SCAN+rVV10": {"on_each_member's_sign": {"agree": 8, "disagree": 0}, "on_each_pair's_order": {"agree": 28, "disagree": 0}, "mean_difference": -0.4, "mean_absolute_difference_as_percent_of_the_mean_size": 10.8, "mean_absolute_difference_in_changes_between_members_as_percent_of_their_mean_size": 10.4}, "ωB97M-V against r²SCAN+rVV10": {"on_each_member's_sign": {"agree": 8, "disagree": 0}, "on_each_pair's_order": {"agree": 27, "disagree": 0, "too_close_to_tell": 1}, "mean_difference": 0.149, "mean_absolute_difference_as_percent_of_the_mean_size": 4.1, "mean_absolute_difference_in_changes_between_members_as_percent_of_their_mean_size": 11.1}, "RPBE against r²SCAN+rVV10": {"on_each_member's_sign": {"agree": 5, "disagree": 3}, "on_each_pair's_order": {"agree": 24, "disagree": 4}, "mean_difference": -2.63, "mean_absolute_difference_as_percent_of_the_mean_size": 71.0, "mean_absolute_difference_in_changes_between_members_as_percent_of_their_mean_size": 53.4}}}, {"quantity": "the energy of the whole removal from this site, in eV", "methods_and_checks": ["A model of a step in thermal atomic layer etching. Materials and reagents are varied systematically, so this pair needn't be a known or workable etch. Each value is the energy of its equation's right side less the left, so a large positive one is a very unfavourable step. What isn't in square brackets is a gas. Each gas is the one written molecule, though some would condense or form dimers, as those of Al and Ga do strongly. Plane-wave PAW DFT, with no zero-point terms. Learned potentials proposed the structures, r²SCAN+rVV10 converged them, and any other method is a single point on those. RPBE has no dispersion term, so can put a state that dispersion binds, as it does a large adsorbed molecule, far too high. This sort missed our check against whether acetylacetone etches oxide powders continuously, a little or not at all, which tests only an order. Over 9 cases, the energy of an atom's whole removal from one flat face in r²SCAN+rVV10 put 7 of 20 like pairs (35%) in the measured order, where the mark was 75% and chance gives 50%. So these energies alone don't tell which oxides an acid etches. No other acid was tested. Split afterwards, 4 of 6 pairs of one valence were right, but only 3 of the other 14. The likely reason is that these energies lack the entropy of the gas that is used up, and so favour a metal that takes more ligands. With two or more ligands on the atom, one search alone can miss a far lower form. "], "members": [{"member": "CF₃COO", "note": "[surface] + 3 CF₃COOH → [vacancy, 3 H] + Al(CF₃COO)₃. Around the vacancy, 1 of the surface's own O has changed site. That state's energy includes this, on which the methods can differ much. Its own record lists a doubt.", "r²SCAN+rVV10": -2.82, "HSE06-D3(BJ)": -2.5, "rev-vdW-DF2": -2.48, "RPBE": -1.94, "ωB97M-V": -2.63}, {"member": "CH₃COO", "note": "[surface] + 3 CH₃COOH → [vacancy, 3 H] + Al(CH₃COO)₃. Around the vacancy, 1 of the surface's own O has changed site. That state's energy includes this, on which the methods can differ much. Its own record lists a doubt.", "r²SCAN+rVV10": -3.18, "HSE06-D3(BJ)": -2.87, "rev-vdW-DF2": -2.83, "RPBE": -2.24, "ωB97M-V": -3.01}, {"member": "HCOO", "note": "[surface] + 3 HCOOH → [vacancy, 3 H] + Al(HCOO)₃. Around the vacancy, 1 of the surface's own O has changed site. That state's energy includes this, on which the methods can differ much. Its own record lists a doubt.", "r²SCAN+rVV10": -2.95, "HSE06-D3(BJ)": -2.61, "rev-vdW-DF2": -2.59, "RPBE": -2.04, "ωB97M-V": -2.77}, {"member": "Me₂amd", "note": "[surface] + 3 H(Me₂amd) → [vacancy, 3 H] + Al(Me₂amd)₃. Around the vacancy, 1 of the surface's own O has changed site. That state's energy includes this, on which the methods can differ much. Its own record lists a doubt.", "r²SCAN+rVV10": -1.8, "HSE06-D3(BJ)": -1.73, "rev-vdW-DF2": -1.68, "RPBE": -0.86, "ωB97M-V": -1.64}, {"member": "OCH₃", "note": "[surface] + 3 CH₃OH → [vacancy, 3 H] + Al(OCH₃)₃. Around the vacancy, 1 of the surface's own O has changed site. That state's energy includes this, on which the methods can differ much. Its own record lists a doubt.", "r²SCAN+rVV10": -1.18, "HSE06-D3(BJ)": -0.99, "rev-vdW-DF2": -1.12, "RPBE": -0.75, "ωB97M-V": -1.09}, {"member": "acac", "note": "[surface] + 3 Hacac → [vacancy, 3 H] + Al(acac)₃. Around the vacancy, 1 of the surface's own O has changed site. That state's energy includes this, on which the methods can differ much. Its own record lists a doubt.", "r²SCAN+rVV10": -3.95, "HSE06-D3(BJ)": -3.63, "rev-vdW-DF2": -3.5, "RPBE": -2.62, "ωB97M-V": -3.93}, {"member": "acnac", "note": "[surface] + 3 Hacnac → [vacancy, 3 H] + Al(acnac)₃. Around the vacancy, 1 of the surface's own O has changed site. That state's energy includes this, on which the methods can differ much. Its own record lists a doubt.", "r²SCAN+rVV10": -3.17, "HSE06-D3(BJ)": -2.91, "rev-vdW-DF2": -2.79, "RPBE": -1.85, "ωB97M-V": -3.08}, {"member": "hfac", "note": "[surface] + 3 Hhfac → [vacancy, 3 H] + Al(hfac)₃. Around the vacancy, 1 of the surface's own O has changed site. That state's energy includes this, on which the methods can differ much. Its own record lists a doubt.", "r²SCAN+rVV10": -4.29, "HSE06-D3(BJ)": -3.92, "rev-vdW-DF2": -3.82, "RPBE": -2.87, "ωB97M-V": -4.17}], "agreement": {"margin": 0.03, "all methods but RPBE": {"on_each_member's_sign": {"agree": 8, "disagree": 0}, "on_each_pair's_order": {"agree": 27, "disagree": 1}}, "all methods": {"on_each_member's_sign": {"agree": 8, "disagree": 0}, "on_each_pair's_order": {"agree": 25, "disagree": 3}}, "HSE06-D3(BJ) against r²SCAN+rVV10": {"on_each_member's_sign": {"agree": 8, "disagree": 0}, "on_each_pair's_order": {"agree": 27, "disagree": 0, "too_close_to_tell": 1}, "mean_difference": 0.273, "mean_absolute_difference_as_percent_of_the_mean_size": 9.3, "mean_absolute_difference_in_changes_between_members_as_percent_of_their_mean_size": 9.0}, "rev-vdW-DF2 against r²SCAN+rVV10": {"on_each_member's_sign": {"agree": 8, "disagree": 0}, "on_each_pair's_order": {"agree": 27, "disagree": 0, "too_close_to_tell": 1}, "mean_difference": 0.316, "mean_absolute_difference_as_percent_of_the_mean_size": 10.8, "mean_absolute_difference_in_changes_between_members_as_percent_of_their_mean_size": 13.7}, "ωB97M-V against r²SCAN+rVV10": {"on_each_member's_sign": {"agree": 8, "disagree": 0}, "on_each_pair's_order": {"agree": 27, "disagree": 0, "too_close_to_tell": 1}, "mean_difference": 0.128, "mean_absolute_difference_as_percent_of_the_mean_size": 4.4, "mean_absolute_difference_in_changes_between_members_as_percent_of_their_mean_size": 5.7}, "RPBE against r²SCAN+rVV10": {"on_each_member's_sign": {"agree": 8, "disagree": 0}, "on_each_pair's_order": {"agree": 25, "disagree": 2, "too_close_to_tell": 1}, "mean_difference": 1.02, "mean_absolute_difference_as_percent_of_the_mean_size": 35.0, "mean_absolute_difference_in_changes_between_members_as_percent_of_their_mean_size": 30.8}}}]}